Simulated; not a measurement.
{"material": "amorphous Si₇₇N₁₇O₆ at 2.220 g/cm³", "family": "covalent amorphous films", "design": {"base": "Si", "second": "O", "second_percent": 6, "third": "N", "third_percent": 17, "fourth": null, "fourth_percent": 0, "packing": 89}, "nominal_atomic_percent": {"N": 17.0, "O": 6.0, "Si": 77.0}, "method": "One cell of this glass, which learned potentials quenched from the melt and DFT then relaxed. One cell's values scatter about the glass's. Springs hindered gas molecules from forming while it was hot, and where there is Si they also hinder any O from bonding to C or H. The density is an input. So fast a quench leaves far more dangling bonds than a real film has, and the composition may really crystallise or unmix. VASP then calculated the cells in r²SCAN+rVV10 at one k-point, without spin. A cell counts as relaxed if no force is over 0.15 eV/Å. A learned potential proposes how the ions follow a strain or a field, and directions in which it slides are pinned. That can leave one cell's modulus a fifth too high. The moduli are Voigt's averages, an upper bound. Neighbours are counted within 0.4 Å of the sum of their covalent radii but not across four-membered rings, and their means are over the atoms other than hydrogen. The mean bond length averages each kind of bond's median, and leaves out bonds to hydrogen. The formation energy is from the elements' crystals and molecules, whose runs had their own cutoff and k-meshes, with no correction. The electrons' responses are plain r²SCAN's. The spectrum is of independent electrons on a finer mesh, with the empty bands raised by HSE06's shift. The index is at 633 nm, from ε∞ in a finite field, with that spectrum's dispersion. A defect's absorption can pull a cell's index below √ε∞.", "check_against_measurements": {"summary": "Against measurements on deposited films, at their measured densities, this method's mean error, and its root-mean-square error in a change, were: Young's modulus 15% high and 31% (9 cases, and 4 with no value); index 31% high and 76% (10 cases, and 7 with no value); dielectric constant κ 4% low and 23% (13 cases, and 1 with no value). Over amorphous materials of all sorts, they were 1% high and 2% for 50 bond lengths, and 1% high and 13% for 53 coordination numbers. The index did no better than predicting no change. No formation energy or thermal conductivity was compared.", "properties": {"Young's modulus": {"bar": "missed, with an error in a change of 31%, against a bar of 22% and 143% for predicting no change", "least_change_taken_as_resolved": "37%"}, "dielectric constant κ": {"bar": "missed, with an error in a change of 23%, against a bar of 15% and 40% for predicting no change", "least_change_taken_as_resolved": "27%"}, "mean bond length": {"bar": "missed, with an error in a change of 2.7% among films, against a bar of 2% and 22% for predicting no change", "least_change_taken_as_resolved": "4%"}, "mean coordination number": {"bar": "missed, with an error in a change of 13% (15% among films), against a bar of 10% and 69% for predicting no change", "least_change_taken_as_resolved": "17%"}}, "failed": {"refractive index": "an error in a change of 76%, against a bar of 3.5% and 18% for predicting no change"}}, "atoms_in_the_cell": {"N": 16, "O": 6, "Si": 75}, "density_g_per_cm3": 2.22, "youngs_modulus_gpa": 107.09, "mean_coordination": 3.649, "mean_bond_length_angstrom": 2.163, "formation_energy_ev_per_atom": -0.316, "pressure_gpa": -2.823, "static_dielectric_constant": 14.121, "refractive_index": 3.6, "bulk_modulus_gpa": 60.506, "shear_modulus_gpa": 44.435, "electronic_dielectric_constant": 11.52, "hse06_gap_between_levels_at_gamma_ev": 1.026, "failures": [], "structure_from_the_learned_potential": {"cubic_cell_side_angstrom": 12.198, "positions_angstrom": {"N": [[4.656, 7.17, 4.979], [9.684, 5.676, 2.683], [3.588, 8.596, 2.777], [3.572, 5.756, 2.773], [3.779, 6.887, 0.115], [1.794, 7.178, 4.546], [7.148, 3.888, 3.145], [8.46, 4.056, 0.799], [8.356, 6.88, 0.547], [6.008, 5.522, 1.12], [4.465, 3.127, 2.837], [5.897, 8.34, 1.135], [6.092, 2.744, 0.649], [3.657, 4.121, 0.485], [7.207, 6.768, 3.27], [6.097, 9.293, 3.902]], "O": [[7.59, 11.628, 7.705], [11.126, 2.123, 6.869], [9.484, 10.894, 6.039], [9.992, 0.197, 8.232], [8.789, 1.205, 6.095], [10.6, 2.015, 4.291]], "Si": [[2.183, 2.839, 9.612], [2.568, 9.897, 2.161], [11.087, 2.072, 12.105], [1.745, 10.225, 12.087], [8.903, 4.755, 10.0], [4.281, 5.601, 1.159], [4.288, 7.737, 6.636], [5.178, 9.304, 2.402], [2.242, 4.165, 11.672], [4.321, 11.472, 2.064], [12.09, 2.234, 9.961], [3.197, 4.167, 3.458], [3.28, 9.607, 10.424], [0.788, 11.552, 7.313], [6.485, 7.691, 10.064], [0.124, 7.233, 0.688], [10.932, 5.918, 6.093], [5.901, 2.838, 3.845], [7.016, 4.768, 7.066], [6.319, 7.642, 4.507], [3.767, 1.014, 9.117], [5.287, 0.254, 10.717], [4.416, 2.705, 1.135], [6.899, 6.969, 1.519], [0.795, 10.33, 3.623], [3.381, 7.165, 3.752], [9.368, 5.5, 0.981], [0.078, 5.527, 7.927], [5.519, 10.577, 5.001], [6.889, 4.041, 1.427], [7.287, 7.268, 6.612], [1.521, 8.801, 5.269], [8.963, 12.066, 7.02], [5.127, 0.448, 3.906], [3.771, 0.657, 0.286], [11.252, 5.415, 11.822], [3.457, 9.893, 6.242], [10.176, 9.407, 5.869], [3.565, 6.205, 8.273], [3.238, 3.515, 5.743], [11.42, 1.002, 8.071], [2.264, 7.657, 9.653], [2.896, 11.075, 8.385], [8.891, 3.026, 11.663], [11.765, 9.426, 0.012], [2.182, 4.387, 7.743], [4.898, 8.156, 11.808], [11.016, 6.876, 2.79], [9.929, 2.323, 5.742], [0.311, 3.772, 0.774], [6.05, 8.76, 7.98], [11.162, 4.412, 9.62], [1.171, 0.094, 5.019], [0.028, 9.333, 7.003], [6.119, 11.067, 7.217], [10.824, 7.912, 10.695], [9.552, 7.576, 7.105], [11.092, 10.628, 1.926], [12.139, 1.745, 3.719], [3.316, 1.116, 5.296], [0.087, 7.746, 8.784], [4.865, 0.997, 7.092], [6.67, 2.103, 11.314], [8.194, 5.281, 3.669], [0.394, 6.045, 4.274], [8.584, 6.99, 10.986], [11.92, 0.626, 1.587], [5.528, 3.172, 6.139], [5.713, 5.695, 9.136], [2.18, 6.548, 11.672], [6.911, 3.757, 9.314], [10.682, 9.124, 3.584], [0.892, 3.88, 3.105], [9.05, 4.529, 5.783], [1.464, 0.329, 12.146]]}}, "structure_relaxed_by_dft": {"cubic_cell_side_angstrom": 12.198, "positions_angstrom": {"N": [[4.646, 7.166, 4.991], [9.688, 5.713, 2.672], [3.574, 8.586, 2.791], [3.565, 5.75, 2.782], [3.771, 6.875, 0.114], [1.786, 7.173, 4.577], [7.147, 3.895, 3.139], [8.452, 4.085, 0.804], [8.332, 6.888, 0.524], [5.994, 5.523, 1.127], [4.484, 3.128, 2.821], [5.872, 8.338, 1.136], [6.084, 2.751, 0.629], [3.648, 4.106, 0.489], [7.205, 6.762, 3.266], [6.096, 9.277, 3.917]], "O": [[7.595, 11.64, 7.724], [11.14, 2.139, 6.891], [9.511, 10.922, 6.056], [9.989, 0.213, 8.259], [8.798, 1.228, 6.118], [10.616, 2.004, 4.299]], "Si": [[2.178, 2.829, 9.608], [2.541, 9.889, 2.177], [11.036, 2.052, 12.118], [1.766, 10.225, 12.1], [8.896, 4.768, 9.999], [4.271, 5.592, 1.169], [4.274, 7.752, 6.644], [5.164, 9.303, 2.417], [2.236, 4.159, 11.67], [4.291, 11.465, 2.059], [12.094, 2.2, 10.004], [3.211, 4.154, 3.453], [3.313, 9.623, 10.447], [0.761, 11.549, 7.331], [6.465, 7.716, 10.053], [0.131, 7.242, 0.678], [10.923, 5.962, 6.121], [5.918, 2.805, 3.827], [7.021, 4.757, 7.034], [6.316, 7.621, 4.518], [3.786, 1.013, 9.153], [5.307, 0.189, 10.739], [4.409, 2.685, 1.122], [6.886, 6.976, 1.511], [0.781, 10.317, 3.64], [3.37, 7.159, 3.762], [9.363, 5.53, 0.967], [0.096, 5.509, 7.932], [5.544, 10.573, 5.014], [6.875, 4.047, 1.414], [7.324, 7.253, 6.614], [1.531, 8.806, 5.295], [8.966, 12.087, 7.037], [5.109, 0.426, 3.889], [3.783, 0.63, 0.285], [11.238, 5.432, 11.801], [3.453, 9.919, 6.253], [10.16, 9.414, 5.902], [3.564, 6.204, 8.266], [3.255, 3.497, 5.737], [11.424, 1.01, 8.096], [2.296, 7.669, 9.659], [2.875, 11.091, 8.398], [8.883, 3.053, 11.663], [11.792, 9.416, 12.168], [2.196, 4.373, 7.729], [4.89, 8.142, 11.818], [11.03, 6.9, 2.792], [9.946, 2.342, 5.751], [0.279, 3.794, 0.751], [6.043, 8.751, 7.965], [11.15, 4.392, 9.609], [1.157, 0.088, 5.024], [0.016, 9.309, 7.02], [6.145, 11.052, 7.212], [10.825, 7.911, 10.666], [9.536, 7.603, 7.193], [11.083, 10.646, 1.869], [12.149, 1.743, 3.709], [3.315, 1.106, 5.296], [0.128, 7.731, 8.787], [4.84, 0.977, 7.103], [6.654, 2.073, 11.315], [8.198, 5.287, 3.655], [0.385, 6.051, 4.287], [8.557, 7.0, 10.959], [11.991, 0.632, 1.549], [5.549, 3.136, 6.125], [5.716, 5.705, 9.119], [2.171, 6.543, 11.669], [6.927, 3.767, 9.258], [10.692, 9.171, 3.583], [0.897, 3.885, 3.092], [9.065, 4.544, 5.759], [1.496, 0.328, 12.036]]}}, "run_times": ["melt and quenches on learned NEPs in LAMMPS, and an anneal on PET-MAD-S 1.6, 6 runs (97 to 103 atoms): 3,481 to 3,842 s each on 4 vCPUs (AMD EPYC).", "r²SCAN+rVV10 relaxation in VASP, 6 runs (97 to 103 atoms): 436 to 1,806 s each on 16 vCPUs (AMD EPYC, Intel Xeon).", "r²SCAN response to a field in VASP, 3 runs (97 to 103 atoms): 1,542 to 3,824 s each on 16 vCPUs (AMD EPYC, Intel Xeon).", "r²SCAN response to a field in VASP (again, by damped steps, as the Born charges had missed their sum rule), 2 runs (97 to 103 atoms): 2,673 to 12,685 s each on 16 vCPUs (AMD EPYC, Intel Xeon).", "r²SCAN+rVV10 force constants in VASP, 3 runs (97 to 103 atoms): 787 to 1,319 s each on 16 vCPUs (AMD EPYC).", "r²SCAN+rVV10 elastic constants in VASP, 6 runs (97 to 103 atoms): 1,141 to 1,897 s each on 16 vCPUs (AMD EPYC, Intel Xeon).", "HSE06 levels in VASP, 4 runs (97 to 103 atoms): 127 to 189 s each on 16 vCPUs (AMD EPYC).", "r²SCAN optical spectrum in VASP, 4 runs (97 to 103 atoms): 439 to 869 s each on 16 vCPUs (AMD EPYC).", "r²SCAN response to a field in VASP, with no result: 110 s on 16 vCPUs (AMD EPYC)."]}